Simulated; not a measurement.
{"formula": "Zn2InGa2", "space_group": "P4/mbm", "property": "orbital make-up of the electronic states", "method": {"name": "r²SCAN, with Löwdin's projections of the states", "program": "our DFT code", "known_error": "In our tests on 61 crystals, our DFT code and VASP agreed within 0.05 eV on a centre and 1 point on a share nine times in ten, but another choice of orbitals often changes a share by 10 to 60% of itself, and typically moves a centre by 0.1 eV, or by 0.3 for an early metal's d and 0.7 for a metal's p."}, "notes": ["Our DFT code projects the states on free atoms' orbitals, made orthogonal by Löwdin's method, and our own script averages over energy, so counts and shares are approximate.", "A shell's centre is the mean energy of the middle 80% of its filled states, over all its element's atoms, and its marks are the means around their 10% and 90% points. Its count includes its share of the bonds, so a formally empty shell has one too.", "In our tests against measurement (in arXiv:1505.05245 and arXiv:2007.11150), r²SCAN put the d states of Zn and Cd 1.6 to 3.2 eV too high.", "Energies are from the Fermi level, and states are counted down to −17 eV. A shell may have gaps between its marks, so its centre is a mean and needn't be a level. Weight in a distant band can pull a mark far out, and the centre too.", "Densities of states are of both spins, and are converged to about 5%, except beside narrow peaks and in dips. Those at the Fermi level are averaged over about 0.1 eV, so beside a steep edge they take in its tail.", "The rest of the states lies in shells that aren't named, such as most elements' outer s, or in no orbital, as between the atoms. Most metals' empty p shells aren't projected on, so their neighbours' counts and shares take in part of that weight.", "These states are calculated without spin–orbit coupling, which would split In 5p."], "caution": "The crystal's structure or ground state is in some doubt; see the notes after the results.", "values": {"filled_shells": {"Zn 3d": {"electrons_per_atom": 10.0, "centre_eV": -7.72, "lower_mark_eV": -8.1, "upper_mark_eV": -7.4}, "In 5s": {"electrons_per_atom": 1.3, "centre_eV": -4.63, "lower_mark_eV": -9.0, "upper_mark_eV": -1.0}, "In 5p": {"electrons_per_atom": 1.9, "centre_eV": -4.19, "lower_mark_eV": -9.0, "upper_mark_eV": -0.6}, "Ga 4s": {"electrons_per_atom": 1.5, "centre_eV": -5.53, "lower_mark_eV": -9.5, "upper_mark_eV": -1.2}, "Ga 4p": {"electrons_per_atom": 2.4, "centre_eV": -3.93, "lower_mark_eV": -8.4, "upper_mark_eV": -0.6}}, "states_at_the_fermi_level_per_eV_per_atom": 0.39, "mean_states_per_eV_per_atom_in_ranges_from_the_fermi_level": {"−1.5 to 0 eV": 0.35, "−0.3 to 0 eV": 0.4, "0 to 0.3 eV": 0.38, "0 to 1.5 eV": 0.37}, "shares_at_the_fermi_level_percent": {"Ga 4p": 42, "In 5p": 17, "Ga 4s": 12, "In 5s": 7, "Zn 3d": 1, "the rest": 20}, "states_at_the_fermi_level_per_eV_per_atom_of_its_element": {"Zn 3d": 0.012, "In 5s": 0.15, "In 5p": 0.33, "Ga 4s": 0.12, "Ga 4p": 0.41}}, "structure": {"cell": {"a": 7.762, "c": 3.06}, "sites": [["Zn", "4g", 0.1212, 0.6212, 0], ["In", "2a", 0, 0, 0], ["Ga", "4h", 0.3236, 0.8236, 0.5]], "relaxed_in": "r²SCAN", "starting_structure": "a calculated one from the Alexandria database"}, "ground_state": {"method": "r²SCAN", "program": "our DFT code", "energy_above_hull_meV_per_atom": 134, "magnetic_order": "none"}, "notes_on_the_results": {"notes": ["Within 1.5 eV of the Fermi level the density of states, per eV and atom and averaged over about 0.1 eV, is highest (0.43) at −0.05 eV. Within 1.5 eV of the Fermi level it is lowest (0.29) at +1.30 eV.", "The remaining notes are on the crystal's structure and ground state.", "Started from a learned potential's guess instead, DFT relaxes the crystal into another form, with space group P4/mbm and 18.60 Å³ per atom, which is 6 meV per atom lower, and which the energy above the hull doesn't count."]}, "run_times": {"this_property": ["Our DFT code, r²SCAN single point with density of states (10 atoms, 300 k-points, 1,701-point k-mesh for the density of states): 26 s on 16 vCPUs (Intel Xeon)."]}}